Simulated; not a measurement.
{"layers_of": "EtCp", "formula": "C7H9", "series": "Only the coverage changes.", "abbreviations": {"EtCp": "ethylcyclopentadienyl, C7H9"}, "face": "Mo(110)", "about": "Part of a network of reactions for the thermal atomic layer deposition of Mo on itself. The slab was cut from the crystal at rev-vdW-DF2's lattice (a = 3.149 Å), and is 6.7 Å thick, with its lowest 50% of atoms held. In rev-vdW-DF2's tests of this slab with Cl, CO and an adatom, a finer k-mesh than the energies' moved an energy of adsorption by up to 0.03 eV (1.5%), a wider cell (where the site was the same) by 0.02 eV (0.8%), and more held layers by 0.02 eV (0.9%), where the percentages are of those energies' mean size. ", "method": "Plane-wave PAW DFT in our DFT code. rev-vdW-DF2 made the structures and vibrations, from starts that learned potentials proposed, and r²SCAN+rVV10, optB88-vdW and RPBE are single points on those structures. optB88-vdW is close kin to rev-vdW-DF2, so their agreement shows little. RPBE has no dispersion, so it binds large fragments too weakly, to the slab and to each other. A star marks what is adsorbed. Energies are electronic, with no zero-point energy unless they say so. PET-MAD ran with D3 dispersion. The slab is Mo64, with its lowest 32 atoms held, in a cell of 1.12 nm² by 27.5 Å, with a dipole correction. Its k-mesh is 2×2 shifted for structures and 3×3 for energies, which are extrapolated from a Gaussian smearing of 0.2 eV. Each energy had a search for lower electronic states. rev-vdW-DF2's also tested for a magnet, and the other methods have spin only where it found one. Each layer is the lowest that was found with every copy whole and touching the slab, and with no atom of the slab over about 1.8 Å from its site. It has to repeat with the cell, so an order that doesn't fit is missed. Copies may not come within bonding distance, of about 1.25 single bonds, except by metal, Si or B atoms, or as bare P. Nothing here tests a layer against breaking up, or against a compound of the film. The cell holds only a few copies, and some counts can't pack evenly in it. So where the binding jumps, and by how much, depends on the cell as well as on the ligand. ", "known_errors": ["Against 9 binding energies of H, O and small molecules on Ru, Rh and Ir, derived from measurements, the mean absolute error was 0.33 eV (29% of the mean size) in rev-vdW-DF2, 0.49 (43%) in r²SCAN+rVV10, 0.33 (29%) in optB88-vdW and 0.29 (25%) in RPBE. In rev-vdW-DF2, all of them were too strong. RPBE's error is mostly that of NH₃ and two alkanes, which it binds too weakly or not at all. In rev-vdW-DF2, 7 differences between them of over 0.2 eV (0.61 on average) were 25% off, and 100% had the right sign. So rev-vdW-DF2 missed our pass mark (0.2 eV and 25%, with differences under 50% off and 85% right in sign). Trends between faces are barely tested. No measured case had a halogen, a precursor or a large ligand, or was on Mo or a compound.", "Against the 7 densest layers seen in vacuum on Ru and Rh, the mean absolute error was 0.10 of a layer (17% of the mean size) in rev-vdW-DF2, 0.14 (23%) in r²SCAN+rVV10, 0.10 (17%) in optB88-vdW and 0.08 (14%) in RPBE. Ours end where one more molecule binds by under 30 kT, partly at assumed temperatures, and Cl's and Br's were 56% and 31% too dense in rev-vdW-DF2, though slow sticking may limit the measured ones. Against 2 measured falls of binding with coverage on Ru, the mean absolute error was 0.18 eV (41% of the mean size) in rev-vdW-DF2, 0.15 (34%) in r²SCAN+rVV10, 0.18 (40%) in optB88-vdW and 0.07 (16%) in RPBE. So rev-vdW-DF2 met our pass mark (20% in the layers, and 0.2 eV and 50% in the falls). No measured case was of a large ligand, or on Mo or a compound.", "For 42 random fragments and faces, a search twice as long from another seed differed by 0.010 eV a copy on average over 216 counts (4% of their mean change with coverage), and 0.24 at worst, where no atom of the slab had moved by over 0.8 Å. Where one had, it was 0.037 eV a copy on average over 69 counts (11% of their mean change with coverage), and 0.23 at worst.", "In 54 random cases with no spin in the narrower cells, VASP's r²SCAN+rVV10 gave the changes in a copy's mean energy with coverage within 0.011 eV of this program's on average (2.4% of their mean size), and 0.05 eV at worst."], "search": "At each count the learned potential PET-MAD began 80 to 112 relaxations, of ordered and random arrangements and of changes to the lowest. Another learned potential also ranked the lowest, with short anneals. DFT relaxed up to 5 of each count, and a lower one may exist.", "reaction": "7 CH4(g) → (EtCp)* + 9.5 H2(g)", "how_to_read": "A further copy's energy is the mean for those added since the row before. Structures have z from the clean slab's highest atom, and leave out H. Distances between copies leave out H.", "clean_face_in_rev-vdW-DF2": {"sides_Å": [[10.91, 0.0], [-3.64, 10.28]], "repeats_of_its_smallest_cell": 16, "work_function_eV": 4.84, "highest_atoms_Å": "Mo 0.00 0.00 -2.14; Mo -0.91 2.57 -2.14; Mo -1.82 5.14 -2.14; Mo -2.73 7.71 -2.14; Mo 2.73 0.00 -2.14; Mo 1.82 2.57 -2.14; Mo 0.91 5.14 -2.14; Mo 0.00 7.71 -2.14; Mo 5.45 0.00 -2.14; Mo 4.54 2.57 -2.14; Mo 3.64 5.14 -2.14; Mo 2.73 7.71 -2.14; Mo 8.18 0.00 -2.14; Mo 7.27 2.57 -2.14; Mo 6.36 5.14 -2.14; Mo 5.45 7.71 -2.14; Mo 0.91 1.28 0.00; Mo 0.00 3.86 0.00; Mo -0.91 6.43 0.00; Mo -1.82 9.00 0.00; Mo 3.64 1.29 0.00; Mo 2.73 3.86 0.00; Mo 1.82 6.43 0.00; Mo 0.91 9.00 0.00; Mo 6.36 1.29 0.00; Mo 5.45 3.86 0.00; Mo 4.54 6.43 0.00; Mo 3.64 9.00 0.00; Mo 9.09 1.29 0.00; Mo 8.18 3.86 0.00; Mo 7.27 6.43 0.00; Mo 6.36 9.00 0.00"}, "layers": [{"copies": 1, "per_nm²": 0.9, "each_further_copy_eV": {"rev-vdW-DF2": 4.51, "r²SCAN+rVV10": 5.19, "optB88-vdW": 4.62, "RPBE": 6.9, "range": "2.39 eV, 45% of their mean size (0.68 eV without RPBE)", "signs": "agree"}, "in_rev-vdW-DF2": {"copies_by_their_bonds": {"C to 1 Mo; C to 2 Mo (×4)": 1}, "bonds_to_the_slab_Å": {"C–Mo": "2.23 to 2.51"}, "mean_bader_charge_e": -0.98, "work_function_eV": 4.06, "largest_move_of_a_slab_atom_Å": 0.12, "structure_Å": "C 1.31 5.71 4.69; C 1.11 5.43 3.20; C 1.82 6.44 2.33; C 3.26 6.46 2.13; C 3.75 7.86 2.03; C 2.52 8.72 2.03; C 1.36 7.80 2.13"}}, {"copies": 2, "per_nm²": 1.8, "each_further_copy_eV": {"rev-vdW-DF2": 4.69, "r²SCAN+rVV10": 5.33, "optB88-vdW": 4.77, "RPBE": 7.59, "range": "2.90 eV, 52% of their mean size (0.64 eV without RPBE)", "signs": "agree"}, "mean_of_all_copies_eV": {"rev-vdW-DF2": 4.6, "r²SCAN+rVV10": 5.26, "optB88-vdW": 4.69, "RPBE": 7.25}, "in_rev-vdW-DF2": {"copies_by_their_bonds": {"C to 1 Mo; C to 2 Mo (×4)": 1, "C to 1 Mo (×3); C to 2 Mo; C to 3 Mo; H to 1 Mo": 1}, "bonds_to_the_slab_Å": {"C–Mo": "2.19 to 2.59", "H–Mo": "2.09"}, "to_the_nearest_other_copy_Å": "3.72", "mean_bader_charge_e": -1.08, "work_function_eV": 3.47, "largest_move_of_a_slab_atom_Å": 0.17, "structure_Å": "C -0.36 5.92 3.57; C 1.09 5.55 3.28; C 1.82 6.50 2.36; C 3.26 6.46 2.13; C 3.80 7.85 2.03; C 2.61 8.76 2.03; C 1.42 7.88 2.13; C 3.20 2.45 3.50; C 3.25 1.07 2.86; C 1.94 0.55 2.33; C 1.65 -0.89 2.29; C 0.20 -1.05 2.01; C -0.38 0.36 1.91; C 0.71 1.29 2.27"}}, {"copies": 3, "per_nm²": 2.7, "each_further_copy_eV": {"rev-vdW-DF2": 4.83, "r²SCAN+rVV10": 5.56, "optB88-vdW": 4.86, "RPBE": 7.48, "range": "2.65 eV, 47% of their mean size (0.73 eV without RPBE)", "signs": "agree"}, "mean_of_all_copies_eV": {"rev-vdW-DF2": 4.68, "r²SCAN+rVV10": 5.36, "optB88-vdW": 4.75, "RPBE": 7.32}, "in_rev-vdW-DF2": {"copies_by_their_bonds": {"C to 1 Mo (×2); C to 2 Mo (×3)": 1, "C to 1 Mo (×2); C to 2 Mo (×2); C to 3 Mo": 1, "C to 1 Mo; C to 2 Mo (×4)": 1}, "bonds_to_the_slab_Å": {"C–Mo": "2.14 to 2.69"}, "to_the_nearest_other_copy_Å": "3.43 to 3.44", "mean_bader_charge_e": -1.18, "work_function_eV": 3.43, "largest_move_of_a_slab_atom_Å": 0.24, "structure_Å": "C 1.67 8.32 4.56; C 1.34 7.95 3.11; C 1.30 9.13 2.16; C 2.37 10.18 2.07; C 1.65 11.52 2.09; C 0.20 11.29 2.30; C 0.01 9.85 2.07; C 0.90 3.65 4.58; C 1.21 3.97 3.11; C 0.05 3.70 2.19; C -0.47 2.34 1.92; C -2.00 2.40 2.05; C -2.36 3.82 2.28; C -1.11 4.59 2.09; C 5.28 5.34 4.46; C 5.08 5.20 2.94; C 5.55 6.41 2.15; C 6.95 6.87 2.29; C 6.95 8.33 2.07; C 5.54 8.83 2.07; C 4.66 7.63 2.09"}}, {"copies": 4, "per_nm²": 3.6, "each_further_copy_eV": {"rev-vdW-DF2": 6.07, "r²SCAN+rVV10": 6.69, "optB88-vdW": 6.11, "RPBE": 9.37, "range": "3.30 eV, 47% of their mean size (0.62 eV without RPBE)", "signs": "agree"}, "mean_of_all_copies_eV": {"rev-vdW-DF2": 5.02, "r²SCAN+rVV10": 5.69, "optB88-vdW": 5.09, "RPBE": 7.83}, "in_rev-vdW-DF2": {"copies_by_their_bonds": {"C to 1 Mo (×2); C to 2 Mo (×3)": 2, "C to 1 Mo (×2); C to 2 Mo; C to 3 Mo": 1, "C to 1 Mo (×2); C to 2 Mo (×2); C to 3 Mo": 1}, "bonds_to_the_slab_Å": {"C–Mo": "2.14 to 2.66"}, "to_the_nearest_other_copy_Å": "3.14", "mean_bader_charge_e": -1.12, "work_function_eV": 3.35, "largest_move_of_a_slab_atom_Å": 0.25, "structure_Å": "C 8.23 3.30 4.90; C 8.69 4.13 3.70; C 8.17 3.57 2.39; C 8.74 2.24 2.05; C 7.66 1.22 2.03; C 6.40 1.93 2.12; C 6.71 3.39 2.10; C 0.89 8.71 4.84; C 1.23 9.47 3.55; C 0.81 8.73 2.29; C -0.60 8.37 1.95; C -0.81 6.92 2.14; C 0.52 6.34 2.06; C 1.51 7.44 2.06; C 7.11 8.46 5.30; C 7.92 8.56 3.99; C 7.04 8.14 2.85; C 6.04 9.00 2.35; C 4.93 8.17 1.81; C 5.35 6.73 2.01; C 6.75 6.79 2.49; C 2.23 3.72 4.79; C 2.76 4.44 3.54; C 2.45 3.69 2.26; C 1.09 3.13 1.95; C 1.07 1.67 2.21; C 2.47 1.28 2.10; C 3.31 2.50 2.06"}}, {"copies": 5, "per_nm²": 4.5, "each_further_copy_eV": {"rev-vdW-DF2": 9.72, "r²SCAN+rVV10": 10.64, "optB88-vdW": 9.55, "RPBE": 11.91, "range": "2.36 eV, 23% of their mean size (1.09 eV without RPBE)", "signs": "agree"}, "mean_of_all_copies_eV": {"rev-vdW-DF2": 5.96, "r²SCAN+rVV10": 6.68, "optB88-vdW": 5.98, "RPBE": 8.65}, "in_rev-vdW-DF2": {"copies_by_their_bonds": {"C to 2 Mo; H to 1 Mo": 1, "C to 2 Mo (×2); H to 1 Mo (×2)": 1, "C to 1 Mo (×2); C to 2 Mo (×2); C to 3 Mo": 1, "C to 2 Mo (×2); H to 1 Mo; H to 2 Mo": 1, "C to 1 Mo; C to 2 Mo (×4)": 1}, "bonds_to_the_slab_Å": {"C–Mo": "2.12 to 2.62", "H–Mo": "2.01 to 2.15"}, "to_the_nearest_other_copy_Å": "3.04 to 3.07", "mean_bader_charge_e": -0.89, "work_function_eV": 3.42, "largest_move_of_a_slab_atom_Å": 0.27, "structure_Å": "C 8.55 1.41 6.11; C 9.60 2.30 5.44; C 10.11 1.70 4.17; C 9.39 1.45 3.01; C 10.21 0.68 2.05; C 11.51 0.55 2.76; C 11.41 1.12 4.00; C 5.13 4.85 6.49; C 5.90 3.95 5.52; C 6.08 4.45 4.12; C 5.22 5.28 3.38; C 5.63 5.36 2.01; C 6.91 4.54 1.93; C 7.11 4.03 3.26; C 0.88 10.02 4.73; C 0.25 9.24 3.57; C 0.97 9.48 2.25; C 2.37 8.97 2.13; C 3.28 10.12 2.17; C 2.50 11.36 2.20; C 1.13 10.92 1.86; C 8.61 8.12 6.34; C 7.63 7.21 5.58; C 7.81 7.31 4.10; C 6.96 7.95 3.21; C 7.52 7.94 1.88; C 8.85 7.21 2.01; C 8.93 6.84 3.39; C 2.14 3.95 4.79; C 2.82 3.40 3.52; C 2.24 4.05 2.29; C 0.86 3.65 1.95; C -0.05 4.84 1.98; C 0.83 6.03 2.01; C 2.26 5.51 2.03"}}], "denser_layers": "The search stopped once further copies bound over 3.5 eV more weakly than a lone one on PET-MAD. Beyond 4 in the cell further copies bind over 3.5 eV more weakly than a lone one in rev-vdW-DF2, so those rows are forced packings. A real layer may saturate well before that.", "lower_structures": ["In rev-vdW-DF2, with 5 in the cell, a start in which a copy broke up ended 0.30 eV a cell lower, so that layer is at best metastable."], "whether_the_methods_agree_on_further_copies": {"margin_eV": 0.05, "on_each_member's_sign": {"agree": 5, "disagree": 0}, "on_each_pair's_order": {"agree": 9, "disagree": 1}}, "run_times": ["a search for a fragment's layers with the learned potential PET-MAD (144 atoms): 3,120 s on 16 vCPUs (AMD EPYC).", "anneals by molecular dynamics, and relaxations with a learned potential, and not DFT, 5 runs (80 to 144 atoms): 96 to 112 s each on one shared H100.", "relaxations with a learned potential, and not DFT, 5 runs (80 to 144 atoms): 2 to 3 s each on one shared H100.", "rev-vdW-DF2 relaxation of a slab in our DFT code, 23 runs (64 to 144 atoms): 29 to 545 s each on 16 vCPUs (AMD EPYC).", "rev-vdW-DF2 single point on a slab in our DFT code, with a search for lower electronic states, 7 runs (64 to 144 atoms): 26 to 628 s each on 16 vCPUs (AMD EPYC).", "r²SCAN+rVV10 single point on a slab in our DFT code, with a search for lower electronic states, 6 runs (64 to 144 atoms): 130 to 299 s each on 16 vCPUs (AMD EPYC).", "optB88-vdW single point on a slab in our DFT code, with a search for lower electronic states, 6 runs (64 to 144 atoms): 62 to 105 s each on 16 vCPUs (AMD EPYC).", "RPBE single point on a slab in our DFT code, with a search for lower electronic states, 6 runs (64 to 144 atoms): 35 to 89 s each on 16 vCPUs (AMD EPYC)."]}